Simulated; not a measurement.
{"formula": "K2Te", "space_group": "Fm-3m", "property": "the gap and the moments in a hybrid functional", "method": {"name": "a hybrid functional, starting from the crystal as relaxed in r²SCAN+rVV10", "program": "dft", "settings": {"hybrid": "PBE0"}, "run_in": "PBE0", "as_run": ["The DFT code calculated the crystal as relaxed in r²SCAN+rVV10, with no atom moved, in PBE0, which has 25% exact exchange at every range, with the rest of exchange and correlation from PBE."], "in_general": "Bands and any moments are made self-consistent in the hybrid from the ground state's magnetic order, with atoms held and without spin–orbit coupling. The less a crystal screens, the more exact exchange it needs. In our tests against 125 nonmagnetic solids' measured gaps, HSE06 was mostly nearer where PBE0 gave under 5 eV, which averaged 0.5 too wide. PBE0 was nearer above. Beyond 6.5 eV both fell short. The DFT code gives the levels and the moments, and our own scripts find the band edges among them.", "caveats": ["Spin–orbit coupling, which is left out, may narrow this gap. In our tests on 257 tellurides, pooled over methods from PBE and r²SCAN to hybrids and G₀W₀, it took 0.2 eV off the gap in the median, and up to 0.6."]}, "notes": ["The DFT code calculated the crystal as relaxed in r²SCAN+rVV10, with no atom moved, in PBE0, which has 25% exact exchange at every range, with the rest of exchange and correlation from PBE."], "values": {"band_gap_by_PBE0_in_eV": 3.66}, "structure": {"cell": {"a": 8.12}, "sites": [["K", "8c", 0.25, 0.25, 0.25], ["Te", "4a", 0, 0, 0]], "relaxed_in": "r²SCAN+rVV10", "starting_structure": "a measured one from the Crystallography Open Database"}, "notes_on_the_results": {"notes": ["Band gap (PBE0): 3.66 eV, indirect, from L to Γ. The least direct gap is 3.71 eV, at Γ. Spin–orbit coupling, which is left out, may narrow this gap. In our tests on 257 tellurides, pooled over methods from PBE and r²SCAN to hybrids and G₀W₀, it took 0.2 eV off the gap in the median, and up to 0.6. r²SCAN+rVV10's own gap is 2.54 eV, and its least direct gap is 2.60 eV."]}, "run_times": {"this_calculation": ["PBE0 single point with band energies (3 atoms, 4×4×4 k-mesh, bands at 1 k-point): 7 s on 16 vCPUs (Intel Xeon)."]}}